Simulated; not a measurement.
{"formula": "Ba(BrO3)2", "space_group": "C2/c", "property": "effective masses", "method": {"name": "r²SCAN without spin–orbit coupling or phonons, as the bare bands' conductivity masses, averaged over each edge's carriers at 300 K", "program": "The DFT code and BoltzTraP2 26.3.1", "known_error": "We have no test on bands as narrow as its holes', whose masses depend strongly on the functional, and whose real carriers often hop as small polarons, while in our tests the electrons' masses of 12 semiconductors were 8% off HSE06's."}, "notes": ["A carrier's mass is the harmonic mean over directions.", "The distance to the next band is the least at one k-point, among the states within 0.1 eV of the edge.", "Coordinates of k are in the reciprocal axes of the conventional cell.", "The remaining notes are on the crystal's structure and ground state.", "The gap in r²SCAN is typically 20 to 30% too narrow, by our tests."], "values": {"electron_mass_mₑ": 1.6, "electron_masses_by_direction_mₑ": {"at 7° from c": 0.76, "at 7° from the normal to the bc plane": 1.9, "along b": 22}, "electron_density_of_states_mass_mₑ": 4.7, "effective_density_of_conduction_states_at_300_K_per_cm3": 2.6e+20, "conduction_bottom_at": "near k = (0.64, 0, −0.04)", "distance_to_the_next_conduction_band_eV": 0.21, "hole_mass_mₑ": 6.8, "hole_masses_by_direction_mₑ": {"at 2° from c": 2.8, "along b": 23, "at 2° from the normal to the bc plane": 24}, "hole_density_of_states_mass_mₑ": 12, "effective_density_of_valence_states_at_300_K_per_cm3": 1.1e+21, "valence_top_at": "near k = (0.35, 0, 0.03)", "distance_to_the_next_valence_band_eV": 0.01}, "structure": {"cell": {"a": 12.352, "b": 7.994, "c": 8.582, "beta": 129.47}, "sites": [["Ba", "4e", 0, 0.1473, 0.25], ["Br", "8f", 0.1908, 0.4864, 0.6863], ["O", "8f", 0.0975, 0.3397, 0.087], ["O", "8f", 0.1435, 0.052, 0.6505], ["O", "8f", 0.1894, 0.4055, 0.5059]], "relaxed_in": "r²SCAN", "starting_structure": "a measured one from the Crystallography Open Database"}, "ground_state": {"method": "r²SCAN", "program": "dft", "energy_above_hull_meV_per_atom": 119, "magnetic_order": "none"}, "notes_on_the_results": {"notes": ["The valence band comes within 0.02 eV of its top at a point near k = (0.64, 0, −0.04) too."]}, "run_times": {"this_property": ["r²SCAN single point with band energies, 5 runs (18 atoms, 3×3×3 k-mesh): from 9 s (bands at 55 k-points) to 28 s (bands at 280 k-points) on 16 vCPUs (AMD EPYC), summing to 87 s.", "r²SCAN single point with band energies (18 atoms, 3×3×3 k-mesh, bands at 2 k-points): 9 s on 4 vCPUs (AMD EPYC).", "BoltzTraP2, band interpolation and Boltzmann transport (18 atoms, 11 bands, 557 irreducible k-points): 7 s on 4 vCPUs (Intel Xeon).", "Together these used 24 vCPU-minutes."]}}